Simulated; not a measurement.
{"formula": "MnFe3P4", "space_group": "Pm", "property": "Bader charges", "method": {"name": "r²SCAN, with Bader's analysis of the density", "program": "our DFT code", "known_error": "In our tests on over 100 crystals, our DFT code's and VASP's mean charges of an element differed by 0.01 e in the median, and by about 0.3 e at most, in perchlorates, where our DFT code's match a calculation with all the electrons."}, "notes": ["A Bader charge is not an oxidation state: in a salt it's usually smaller, and in an alloy it also counts how the atoms share the space.", "Our own script averages the atoms' charges, and gives any maximum of the density on a bond between two like atoms of a non-metal or metalloid to those atoms.", "Electrons between the atoms, as in an electride, count as an atom's unless the density has a maximum there.", "The remaining notes are on the crystal's structure and ground state.", "r²SCAN puts the magnetic metals Cr, Fe and Co too low in energy beside many of their compounds, so one that has been made can seem unstable, most of all where that element is among its competing phases.", "r²SCAN can give a metal moments that are too large, or that the real one lacks, and can choose the wrong order."], "values": {"mean_charges_e": {"Mn": 0.7, "Fe": 0.41, "P": -0.48}, "mean_basin_volumes_Å3": {"Mn": 9.1, "Fe": 9.4, "P": 13.7}}, "structure": {"cell": {"a": 5.172, "b": 3.095, "c": 5.765, "beta": 90.12}, "sites": [["Mn", "1a", 0, 0, 0], ["Fe", "1a", 0.4982, 0, 0.0988], ["Fe", "1b", 0.4961, 0.5, 0.5024], ["Fe", "1b", 0.9963, 0.5, 0.6019], ["P", "1a", 0.1919, 0, 0.3703], ["P", "1a", 0.686, 0, 0.7291], ["P", "1b", 0.3109, 0.5, 0.8674], ["P", "1b", 0.802, 0.5, 0.2345]], "relaxed_in": "r²SCAN", "starting_structure": "a calculated one from the Open Quantum Materials Database"}, "ground_state": {"method": "r²SCAN", "program": "our DFT code", "energy_above_hull_meV_per_atom": 23, "magnetic_order": "antiferromagnetic"}, "run_times": {"this_property": ["Our DFT code, r²SCAN single point with Bader charges (16 atoms, 462 k-points, spin-polarised): 53 s on 16 vCPUs (AMD EPYC)."]}}